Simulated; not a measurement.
{"material": "amorphous As₁₀Ge₈Se₈₂", "family": "selector and phase-change alloys", "design": {"base": "Se", "second": "Ge", "second_percent": 8, "third": "As", "third_percent": 10, "fourth": null, "fourth_percent": 0}, "nominal_atomic_percent": {"As": 10.0, "Ge": 8.0, "Se": 82.0}, "method": "One cell of this glass, which learned potentials quenched from the melt and DFT then relaxed. One cell's values scatter about the glass's. The melts were cooled under a load, which was chosen to bring six trial glasses near their measured densities. So fast a quench leaves more disorder than a real glass has, and the composition may really crystallise or unmix. VASP then calculated the cells in r²SCAN+rVV10 at one k-point, without spin. A cell counts as relaxed if no force is over 0.15 eV/Å. A learned potential proposes how the ions follow a strain or a field, and directions in which it slides are pinned. That can leave one cell's modulus a fifth too high. The moduli are Voigt's averages, an upper bound. Neighbours are counted within 0.4 Å of the sum of their covalent radii but not across four-membered rings, and their means are over the atoms. The mean bond length averages each kind of bond's median. The formation energy is from the elements' crystals and molecules, whose runs had their own cutoff and k-meshes, with no correction. The electrons' responses are plain r²SCAN's. The spectrum is of independent electrons on a finer mesh, with the empty bands raised by HSE06's shift. Tauc's line is fitted where α is 100,000 to 400,000 per cm. The index is at 1550 nm, from that spectrum alone. The index leaves out the defects' absorption, below the Tauc gap or under 0.25 eV in r²SCAN. A nearly gapless cell's index can be a fifth from the others'.", "check_against_measurements": {"summary": "Against measurements on chalcogenide films and glasses, this method's mean error, and its root-mean-square error in a change, were: density 3% low and 4% (32 cases, and 1 with no value); Young's modulus 14% low and 20% (32 cases); index 7% high and 11% (18 cases); dielectric constant κ 4% high and 24% (8 cases, and 2 with no value); Tauc gap 22% low and 29% (27 cases). Over amorphous materials of all sorts, they were 1% high and 2% for 50 bond lengths, and 1% high and 13% for 53 coordination numbers. Between like materials the Tauc gap did no better than predicting no change. There were too few cases to judge dielectric constant κ. No formation energy or thermal conductivity was compared.", "properties": {"density": {"bar": "met", "least_change_taken_as_resolved": "10%"}, "Young's modulus": {"bar": "missed, with an error in a change of 20%, against a bar of 13% and 44% for predicting no change", "least_change_taken_as_resolved": "22%"}, "refractive index": {"bar": "missed, with an error in a change of 11%, against a bar of 3.5% and 22% for predicting no change", "least_change_taken_as_resolved": "13%"}, "mean bond length": {"bar": "missed, with an error in a change of 2.7% among films, against a bar of 2% and 22% for predicting no change", "least_change_taken_as_resolved": "4%"}, "mean coordination number": {"bar": "missed, with an error in a change of 13% (15% among films), against a bar of 10% and 69% for predicting no change", "least_change_taken_as_resolved": "17%"}}, "failed": {"Tauc gap, between like materials": "an error in a change of 29%, against a bar of 9% and 24% for predicting no change"}}, "atoms_in_the_cell": {"As": 10, "Ge": 8, "Se": 82}, "density_g_per_cm3": 4.355, "youngs_modulus_gpa": 15.155, "mean_coordination": 2.26, "mean_bond_length_angstrom": 2.386, "formation_energy_ev_per_atom": -0.017, "static_dielectric_constant": 8.527, "refractive_index": 2.673, "tauc_gap_ev": 1.646, "bulk_modulus_gpa": 12.102, "shear_modulus_gpa": 5.868, "electronic_dielectric_constant": 7.031, "hse06_gap_between_levels_at_gamma_ev": 1.551, "failures": [], "structure_from_the_learned_potential": {"cubic_cell_side_angstrom": 14.502, "positions_angstrom": {"As": [[3.48, 1.872, 0.422], [13.616, 4.216, 13.163], [2.013, 1.125, 9.81], [12.649, 13.929, 5.617], [0.94, 6.52, 5.385], [7.595, 1.742, 0.065], [14.037, 13.094, 11.246], [9.979, 8.594, 14.406], [8.041, 12.817, 0.243], [0.955, 6.523, 8.85]], "Ge": [[11.151, 10.659, 6.001], [8.722, 9.36, 3.347], [1.872, 13.162, 1.53], [2.244, 8.727, 13.589], [1.158, 14.468, 4.674], [11.116, 1.427, 14.464], [7.008, 10.472, 12.345], [3.935, 7.9, 4.046]], "Se": [[1.567, 2.241, 5.206], [4.496, 2.605, 2.529], [2.017, 5.224, 10.614], [11.913, 5.332, 11.871], [6.86, 3.414, 12.979], [0.518, 7.255, 12.786], [8.224, 12.112, 11.083], [4.725, 10.491, 11.617], [8.191, 8.132, 8.301], [8.109, 11.736, 6.842], [11.645, 13.459, 11.868], [1.307, 0.864, 0.826], [3.678, 3.535, 7.902], [11.479, 12.236, 4.286], [14.401, 11.916, 1.988], [13.094, 1.817, 13.207], [9.148, 0.744, 6.912], [1.577, 10.994, 13.188], [6.171, 14.312, 14.166], [7.757, 2.096, 4.123], [5.903, 5.137, 14.274], [4.069, 12.529, 9.137], [2.412, 9.718, 4.322], [4.65, 7.945, 1.773], [13.279, 9.683, 6.455], [2.403, 9.64, 8.165], [6.904, 10.723, 0.199], [14.078, 5.571, 3.627], [5.929, 0.867, 3.273], [7.838, 4.552, 7.484], [9.855, 1.454, 3.25], [9.719, 8.806, 5.436], [7.907, 8.289, 11.972], [12.489, 7.809, 7.61], [3.018, 13.414, 3.595], [7.633, 7.319, 2.678], [10.665, 2.716, 9.629], [5.685, 8.266, 5.624], [3.822, 2.62, 5.718], [11.316, 13.845, 1.175], [4.261, 8.283, 12.406], [6.981, 6.493, 4.779], [10.663, 3.03, 1.685], [13.624, 7.86, 0.064], [2.939, 5.767, 4.317], [8.163, 12.876, 2.695], [10.631, 4.807, 4.932], [2.271, 8.073, 1.366], [11.887, 3.212, 6.071], [7.393, 13.845, 7.566], [10.6, 0.554, 8.786], [9.299, 1.172, 12.954], [10.444, 11.406, 11.628], [13.569, 0.616, 3.717], [12.093, 6.596, 4.322], [2.779, 14.411, 11.782], [14.175, 0.423, 9.715], [3.465, 10.511, 6.284], [0.758, 4.822, 7.142], [3.725, 5.155, 13.495], [9.365, 6.077, 8.291], [14.141, 9.565, 10.411], [2.358, 4.008, 0.553], [12.104, 8.577, 9.819], [6.864, 3.923, 9.601], [6.98, 11.025, 3.48], [10.456, 6.388, 0.736], [0.282, 12.925, 6.225], [10.172, 11.506, 7.999], [13.084, 12.631, 0.166], [6.692, 7.758, 10.025], [12.07, 9.23, 13.399], [0.335, 3.65, 11.115], [4.891, 13.695, 11.008], [3.134, 7.367, 8.265], [5.419, 2.254, 8.917], [3.286, 11.986, 14.481], [10.05, 5.17, 13.279], [12.375, 3.738, 8.31], [3.218, 14.422, 8.048], [14.031, 11.662, 9.335], [10.512, 9.868, 1.881]]}}, "structure_relaxed_by_dft": {"cubic_cell_side_angstrom": 14.385, "positions_angstrom": {"As": [[3.398, 1.895, 0.319], [13.464, 4.127, 13.034], [1.995, 1.101, 9.539], [12.651, 13.767, 5.533], [0.897, 6.522, 5.409], [7.469, 1.843, 0.181], [13.819, 13.07, 11.11], [9.842, 8.656, 14.196], [7.925, 12.738, 0.276], [0.888, 6.482, 8.851]], "Ge": [[11.031, 10.583, 5.902], [8.596, 9.178, 3.306], [1.938, 13.012, 1.522], [2.16, 8.657, 13.459], [1.356, 14.305, 4.666], [11.042, 1.457, 0.028], [6.946, 10.382, 12.208], [3.844, 7.918, 4.019]], "Se": [[1.732, 2.157, 5.367], [4.417, 2.63, 2.419], [2.04, 5.224, 10.605], [11.878, 5.262, 11.632], [6.761, 3.516, 12.968], [0.449, 7.141, 12.674], [8.1, 12.029, 10.887], [4.674, 10.361, 11.462], [8.057, 7.896, 8.278], [7.993, 11.602, 6.741], [11.452, 13.386, 11.871], [1.28, 0.802, 0.799], [3.873, 3.556, 7.931], [11.38, 12.152, 4.175], [14.348, 11.796, 2.018], [12.925, 1.726, 13.003], [9.116, 0.692, 6.77], [1.512, 10.918, 13.01], [6.053, 14.274, 14.126], [7.694, 2.274, 4.037], [5.816, 5.225, 14.274], [4.103, 12.413, 9.038], [2.27, 9.696, 4.257], [4.55, 7.926, 1.738], [13.167, 9.611, 6.365], [2.217, 9.678, 8.08], [6.791, 10.646, 0.19], [13.933, 5.613, 3.623], [5.863, 0.978, 3.336], [8.126, 4.286, 7.413], [9.757, 1.461, 3.19], [9.569, 8.726, 5.426], [7.87, 8.187, 11.908], [12.386, 7.732, 7.534], [3.224, 13.33, 3.504], [7.594, 7.08, 2.679], [10.628, 2.537, 9.601], [5.609, 8.293, 5.574], [4.003, 2.679, 5.764], [11.261, 13.777, 1.267], [4.246, 8.203, 12.398], [6.858, 6.427, 4.83], [10.666, 3.1, 1.71], [13.476, 7.9, 0.074], [2.883, 5.77, 4.308], [8.038, 12.688, 2.745], [10.511, 4.689, 4.924], [2.164, 8.05, 1.372], [11.843, 3.128, 6.043], [7.288, 13.759, 7.383], [10.5, 0.401, 8.694], [9.157, 1.176, 12.971], [10.331, 11.331, 11.416], [13.667, 0.632, 3.707], [11.916, 6.54, 4.362], [2.702, 14.309, 11.567], [14.007, 0.475, 9.512], [3.343, 10.51, 6.212], [0.774, 4.788, 7.121], [3.625, 5.19, 13.462], [9.425, 5.981, 8.304], [13.985, 9.497, 10.37], [2.281, 4.028, 0.627], [11.959, 8.507, 9.738], [7.179, 3.646, 9.539], [6.827, 10.828, 3.448], [10.24, 6.378, 0.517], [0.367, 12.653, 6.056], [10.049, 11.38, 7.922], [13.038, 12.58, 0.22], [6.606, 7.493, 10.045], [11.97, 9.284, 13.266], [0.482, 3.531, 11.085], [4.854, 13.65, 10.887], [3.035, 7.461, 8.333], [5.555, 2.15, 8.924], [3.277, 11.852, 14.275], [9.916, 5.147, 12.937], [12.336, 3.597, 8.282], [3.262, 14.261, 7.851], [13.764, 11.59, 9.262], [10.405, 9.751, 1.891]]}}, "run_times": ["melt and quench on a learned NEP in LAMMPS, and an anneal on PET-MAD-S 1.6, 6 runs (100 atoms): 1,011 to 1,054 s each on 4 vCPUs (AMD EPYC).", "r²SCAN+rVV10 relaxation in VASP, 6 runs (100 atoms): 544 to 1,049 s each on 16 vCPUs (AMD EPYC).", "r²SCAN response to a field in VASP, with no result: 225 s on 16 vCPUs (AMD EPYC).", "r²SCAN+rVV10 elastic constants in VASP, 6 runs (100 atoms): 768 to 1,596 s each on 16 vCPUs (AMD EPYC, Intel Xeon).", "HSE06 levels in VASP, 4 runs (100 atoms): 187 to 383 s each on 16 vCPUs (AMD EPYC).", "r²SCAN optical spectrum in VASP, 4 runs (100 atoms): 551 to 1,014 s each on 16 vCPUs (AMD EPYC).", "r²SCAN response to a field in VASP, 3 runs (100 atoms): 1,907 to 2,185 s each on 16 vCPUs (AMD EPYC, Intel Xeon).", "r²SCAN+rVV10 force constants in VASP, 3 runs (100 atoms): 606 to 774 s each on 16 vCPUs (AMD EPYC)."]}